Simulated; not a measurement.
{"property": "formation energy and charge levels of a defect in a 2D semiconductor or insulator", "host": "monolayer GeS (puckered)", "formula": "GeS", "defect": "an adatom of Na", "symbol": "Na_ad", "series": ["Adatoms on monolayer GeS, with what is put in changing", "Monolayers with Na as an adatom, with the host changing"], "method": "Plane-wave PAW DFT in our DFT code, on a free-standing monolayer that repeats only in its plane, with no symmetry and no vibrations. r²SCAN+rVV10 made 94 rough relaxations in a cell of 48 sites at one k-point, from different sites, remade bonds, random moves and net spins, and from the lowest neutral shapes among 120 relaxations in a learned potential. The search had no starts from the learned potential PET-MAD. In 3,051 other cases its starts gave a neutral form over 0.1 eV (4% of a typical gap) below the other first starts' in 1.0%, and such a form of another defect in 2.4%. That test covered only neutral states. r²SCAN+rVV10 relaxed the lowest few at each charge in the main cell of 100 sites at Γ, and HSE06, which has no dispersion here, relaxed the lowest few of those, and each charge's shape at the next. r²SCAN+rVV10 also tried HSE06's lowest. rev-vdW-DF2 relaxed only r²SCAN+rVV10's lowest, or failing that HSE06's. Each of these three functionals has its own lattice, which is held. Forces were brought under 0.025 eV/Å. The charges from −2 to +2 were tried. The screened hybrid is a single point on HSE06's structure. It is r²SCAN with a share of exact exchange that follows the sheet's calculated screening, from 12% at short range to 100% at long range. Spin–orbit coupling is only in the values that name it, which are single points with any moment along the normal. Each listed charge's lowest state in the main cell was tested by our DFT code's search for lower electronic states. A charged cell is corrected to a lone defect by our own form of the dielectric-slab correction (after Komsa and others, Phys. Rev. X 4, 031044), with r²SCAN+rVV10's static polarisabilities and the far atoms' potentials.", "lab_check_and_known_error": "This kind missed its lab check for levels, sites and ionisation energies, and passed it for the type of doping. The levels were measured by tunnelling in Mo and W dichalcogenides on substrates, while these sheets are free, and are themselves uncertain by 0.1 to 0.35 eV. With spin–orbit shifts added, HSE06's one-electron levels missed 21 measured depths by 0.30 eV on average (14% of the gap, against a mark of 10%), mostly by being shallower, and ordered 87% of clearly different pairs rightly. Its charge transition levels missed 12 by 0.29 eV (15%), the screened hybrid's by 0.27 (14%), and both ordered only 55% rightly. HSE06 had the measured type of doping in 24 of 26 cases, and the site, shape or spin in 10 of 14, some of them measured on thicker crystals, and two hosts' ionisation energies missed by 3% on average. Before doubtful measurements were set aside those were 25 of 29, 10 of 15 and, for three hosts, 6%. No formation energy was checked against a measurement. In r²SCAN+rVV10, and mostly in Mo and W dichalcogenides, a cell about twice as large moved formation energies and levels by 0.02 eV on average (under 1% of the mean energy or gap), though a shallow carrier's can move by 0.2. In that functional VASP repeated 49 formation energies to 0.02 eV on average (0.7% of their mean size), and 99 levels to under 0.01 eV (0.3% of the gap). In 59 cases from across this kind, a search with three times the starts found an HSE06 state that was over 0.1 eV lower (4% of a typical gap) at 10 of 195 charges, by up to 0.85 eV, though at none in a Mo or W dichalcogenide.", "definitions": "A defect counts as named while its guests stay near their sites and no other atom leaves its own by most of a bond. Other defects of the same atoms, such as swaps, weren't searched in full. Charge transition levels are thermodynamic, between the lowest shapes and spins found at each charge, and include the weakly screened energy of charging a sheet in vacuum. Of the band gaps, only the screened hybrid's and G₀W₀'s have that energy too, so a level just beyond another method's edge (a negative depth) can be inside a free sheet's gap. The screened hybrid's depths can be a few tenths of an eV too large, as its gap is mostly wider than G₀W₀'s and lacks spin–orbit coupling. A substrate or a dielectric would narrow the gap, and make donors and acceptors shallower. A carrier spreads over the cell if its mean weight on the outer half of the atoms is over 60% of that on all. A charge that is only such a carrier isn't counted, and a method that doesn't hold a charge has no value for its levels. A defect that is positive at mid-gap acts as a donor, and one that is negative as an acceptor, while a neutral one may still be a deep trap. There two charges are given where a level lies within 0.1 eV, and a neutral defect's spread carrier counts as given up. The screening length is 2π times the in-plane polarisability. One-electron levels are Kohn–Sham eigenvalues above that method's valence band, aligned by the far atoms with no charge correction. They're among the ten bands on either side of the last filled one, less those that spread over the cell. Without spin or spin–orbit coupling each holds two electrons. HSE06's solid reservoirs have r²SCAN+rVV10's cells, which are scaled to its own minimum unless they hold layers, chains or molecules. In a limit that is rich in one of the host's elements, the monolayer sets the other's, and no further compound is considered. A method in which the monolayer is unstable against its elements has no such limits. Heights count from the bent sheet, and nearest atoms are in Å from the defect's middle, with z along the normal. Moments are Hirshfeld's. A small v is a vacancy.", "notes": ["Na_ad(0) is counted, in r²SCAN+rVV10 and the runs that start from it, with another shape. There: One Na lies 1.80 Å beyond the sheet's outer plane of atoms, in a hollow, with 2 S at 2.84 Å and 2 Ge at 2.93 and 3.17 Å.", "At the charge +2, r²SCAN+rVV10 didn't hold a further hole at the defect.", "At the charge -2, r²SCAN+rVV10 didn't hold a further electron at the defect."], "host_values": {"lattice_constants_Å": {"HSE06": [3.543, 4.653], "r²SCAN+rVV10": [3.533, 4.606], "rev-vdW-DF2": [3.67, 4.376]}, "bonds_in_HSE06_Å": {"Ge–S": [2.4, 2.41]}, "band_gap_eV": {"HSE06": 2.46, "screened hybrid": 3.46, "r²SCAN+rVV10": 1.98, "rev-vdW-DF2": 1.65, "r²SCAN+rVV10 with spin–orbit coupling": 1.96, "G₀W₀ from r²SCAN, on HSE06's structure": 3.44}, "valence_band_from_the_vacuum_eV": {"HSE06": -5.59, "screened hybrid": -6.14, "r²SCAN+rVV10": -5.34, "rev-vdW-DF2": -5.16, "r²SCAN+rVV10 with spin–orbit coupling": -5.34}, "static_screening_length_in_r²SCAN+rVV10_Å": 34.8, "carriers_trapped_by_the_perfect_sheet": {"about": "In the same cells and methods, the sheet with no defect was searched for a pair of holes or of electrons that traps itself, from joined atoms and broken bonds, and in HSE06 for a single carrier, from a few distortions. A positive depth means that they are lower trapped than in the band, and a negative one that the state is metastable. No barrier to trapping was calculated, and none of this was checked against a measurement.", "states": [{"carriers": "an electron", "structure_in_HSE06": "No bond is made or broken. The sheet bends by 0.1 Å across the cell. The largest moment is 0.28 μB, on Ge.", "transition": "(0/-1)", "below_the_conduction_band_eV": {"HSE06": -0.33, "screened hybrid": 0.19}}, {"carriers": "two electrons", "structure_in_HSE06": "One S lies 0.87 Å outwards and 0.64 Å sideways from a site of S, with 2 Ge at 2.31 Å. From it, that site's other neighbours are 1 Ge at 3.06 Å. Of the host's atoms, these have drawn apart: Ge–S from 2.41 to 3.12 Å and Ge–S from 2.41 to 3.13 Å. The sheet bends by 0.4 Å across the cell.", "transition": "(0/-2)", "below_the_conduction_band_eV": {"HSE06": -0.29, "screened hybrid": 0.2, "r²SCAN+rVV10": -0.5}}, {"carriers": "a hole", "structure_in_HSE06": "No bond is made or broken. The sheet bends by 0.2 Å across the cell. The largest moment is 0.40 μB, on Ge.", "transition": "(+1/0)", "above_the_valence_band_eV": {"HSE06": -0.45, "screened hybrid": 0.01}}, {"carriers": "two holes", "structure_in_HSE06": "One S lies 0.40 Å outwards and 1.13 Å sideways from a site of S, with 3 Ge at 2.27, 2.50 and 2.58 Å. From it, that site's other neighbours are 1 Ge at 4.03 Å. The sheet bends by 0.5 Å across the cell.", "transition": "(+2/0)", "above_the_valence_band_eV": {"HSE06": -0.61, "screened hybrid": -0.24, "r²SCAN+rVV10": -0.97}}]}, "formation_energy_eV_per_formula_unit": {"HSE06": -0.44, "r²SCAN+rVV10": -0.32, "rev-vdW-DF2": -0.46}}, "formation_energy_when_neutral_eV": {"caution": "Some of these results are doubtful; see the notes after them.", "from bcc Na": {"HSE06": 0.18, "r²SCAN+rVV10": 0.02, "rev-vdW-DF2": 0.02}, "notes_on_the_results": {"caution": ["At the charge 0, r²SCAN+rVV10 has another shape or spin than HSE06, and rev-vdW-DF2 starts from that."]}}, "energy_released_as_the_free_neutral_atom_joins_the_sheet_eV": {"HSE06": 0.87, "r²SCAN+rVV10": 1.12, "rev-vdW-DF2": 0.99}, "charge_with_the_Fermi_level_at_mid_gap": {"HSE06": "+1", "screened hybrid": "+1", "r²SCAN+rVV10": "+1", "rev-vdW-DF2": "+1"}, "charges_stable_within_the_gap": {"HSE06": [1, 0, -1], "screened hybrid": [1, 0, -1]}, "charge_transition_levels": [{"transition": "(+1/0)", "caution": "Some of these results are doubtful; see the notes after them.", "from_the_vacuum_eV": {"HSE06": -3.78, "screened hybrid": -3.89, "r²SCAN+rVV10": -3.88, "rev-vdW-DF2": -4.02, "r²SCAN+rVV10 with spin–orbit coupling": -3.88}, "above_the_valence_band_eV": {"HSE06": 1.81, "screened hybrid": 2.25, "r²SCAN+rVV10": 1.46, "rev-vdW-DF2": 1.13, "r²SCAN+rVV10 with spin–orbit coupling": 1.46}, "below_the_conduction_band_eV": {"HSE06": 0.64, "screened hybrid": 1.21, "r²SCAN+rVV10": 0.52, "rev-vdW-DF2": 0.52, "r²SCAN+rVV10 with spin–orbit coupling": 0.5}, "notes_on_the_results": {"caution": ["At the charge 0, r²SCAN+rVV10 has another shape or spin than HSE06, and rev-vdW-DF2 starts from that."]}}, {"transition": "(0/-1)", "caution": "Some of these results are doubtful; see the notes after them.", "from_the_vacuum_eV": {"HSE06": -3.72, "screened hybrid": -3.74, "r²SCAN+rVV10": -3.67, "rev-vdW-DF2": -3.5, "r²SCAN+rVV10 with spin–orbit coupling": -3.67}, "above_the_valence_band_eV": {"HSE06": 1.87, "screened hybrid": 2.4, "r²SCAN+rVV10": 1.67, "rev-vdW-DF2": 1.66, "r²SCAN+rVV10 with spin–orbit coupling": 1.67}, "below_the_conduction_band_eV": {"HSE06": 0.58, "screened hybrid": 1.06, "r²SCAN+rVV10": 0.31, "rev-vdW-DF2": -0.01, "r²SCAN+rVV10 with spin–orbit coupling": 0.29}, "notes_on_the_results": {"caution": ["At the charge 0, r²SCAN+rVV10 has another shape or spin than HSE06, and rev-vdW-DF2 starts from that."]}}], "agreement_of_the_methods": "HSE06, r²SCAN+rVV10 and rev-vdW-DF2 agree on the sign of the formation energy from the elements, and span 0.16 eV, or 89% of the largest. HSE06, screened hybrid, r²SCAN+rVV10 and rev-vdW-DF2 agree on its charge at mid-gap. From the vacuum, the 4 functionals' (+1/0) levels span 0.24 eV, or 10% of HSE06's gap. From the vacuum, the 4 functionals' (0/-1) levels span 0.24 eV, or 10% of HSE06's gap.", "states": [{"charge": 1, "method": "HSE06", "net_spin_μB": 0, "structure": "One Na lies 1.71 Å beyond the sheet's outer plane of atoms, in a hollow, with 2 S at 2.84 Å and 2 Ge at 2.92 and 3.36 Å. The sheet bends by 0.2 Å across the cell.", "Bader_charges_e": ["Na +0.89"], "one_electron_levels_in_the_gap_eV": {"HSE06": ["2.41: empty, 62% on Ge, 30% on S, 7% on Na"], "r²SCAN+rVV10 with spin–orbit coupling": ["1.88 (×2): empty"]}, "charge_correction_eV": 0.79, "nearest_atoms": ["Na 0.00 0.00 3.12", "S 1.73 1.09 1.16", "S -1.74 1.09 1.16", "Ge 0.00 -2.31 1.34", "Ge 0.00 2.81 1.27"], "next_states_found": [{"higher_by_eV": {"HSE06": 0.06}, "net_spin_μB": 0, "structure": "One Na lies 1.87 Å beyond the sheet's outer plane of atoms, with 1 S at 2.74 Å and 2 Ge at 3.05 and 3.07 Å."}]}, {"charge": 0, "method": "HSE06", "net_spin_μB": 1, "structure": "One Na lies 1.62 Å beyond the sheet's outer plane of atoms, with 2 S at 2.67 and 2.77 Å and 2 Ge at 2.96 and 3.25 Å. Of the host's atoms, these have drawn apart: Ge–S from 2.41 to 3.29 Å. The sheet bends by 0.2 Å across the cell.", "largest_moments_μB": ["Ge 0.40", "Ge 0.18", "S 0.08", "S 0.05"], "Bader_charges_e": ["Na +0.88"], "one_electron_levels_in_the_gap_eV": {"HSE06": ["1.06: up, filled, 66% on Ge, 32% on S", "2.11: down, empty, 66% on Ge, 31% on S"], "r²SCAN+rVV10 with spin–orbit coupling": ["1.71: filled", "1.87: empty"]}, "nearest_atoms": ["Na 0.00 0.00 3.06", "S -1.80 0.72 1.23", "S 1.94 0.72 1.23", "Ge 0.09 -2.37 1.29", "Ge 0.71 2.82 1.61"], "next_states_found": [{"higher_by_eV": {"HSE06": 0.11}, "net_spin_μB": 1, "structure": "One Na lies 1.86 Å beyond the sheet's outer plane of atoms, in a hollow, with 2 S at 2.89 Å and 2 Ge at 2.95 and 3.22 Å."}]}, {"charge": -1, "method": "HSE06", "net_spin_μB": 0, "structure": "One Na lies 1.54 Å beyond the sheet's outer plane of atoms, bridging two atoms, with 2 S at 2.63 and 2.71 Å and 2 Ge at 3.04 Å. Of the host's atoms, these have drawn together: Ge–Ge from 3.54 to 2.52 Å. Of the host's atoms, these have drawn apart: Ge–S from 2.41 to 3.26 Å and Ge–S from 2.41 to 3.60 Å. The sheet bends by 0.5 Å across the cell.", "Bader_charges_e": ["Na +0.86"], "one_electron_levels_in_the_gap_eV": {"HSE06": ["0.99: filled, 72% on Ge, 24% on S"], "r²SCAN+rVV10 with spin–orbit coupling": ["0.97 (×2): filled"]}, "charge_correction_eV": 0.54, "nearest_atoms": ["Na 0.00 0.00 3.05", "S -1.81 0.43 1.19", "S 2.12 0.50 1.45", "Ge 0.93 2.65 1.93", "Ge 0.17 -2.48 1.31"], "next_states_found": [{"higher_by_eV": {"HSE06": 0.1}, "net_spin_μB": 0, "structure": "One Na lies 1.49 Å beyond the sheet's outer plane of atoms, in a hollow, with 1 S at 2.78 Å and 2 Ge at 2.89 Å. Of the host's atoms, these have drawn together: Ge–Ge from 3.54 to 2.51 Å. Of the host's atoms, these have drawn apart: Ge–S from 2.41 to 3.16 Å and Ge–S from 2.41 to 3.52 Å. The sheet bends by 0.4 Å across the cell."}]}], "lowest_neutral_shapes_of_the_search": [{"method": "r²SCAN+rVV10, roughly, in the small cell", "above_the_lowest_eV": 0.0, "net_spin_μB": 1, "structure": "One Na lies 1.64 Å beyond the sheet's outer plane of atoms, with 2 S at 2.67 and 2.76 Å and 2 Ge at 2.95 and 3.17 Å. Of the host's atoms, these have drawn apart: Ge–S from 2.41 to 3.18 Å."}, {"method": "r²SCAN+rVV10, roughly, in the small cell", "above_the_lowest_eV": 0.06, "net_spin_μB": 1, "structure": "One Na lies 1.87 Å beyond the sheet's outer plane of atoms, in a hollow, with 2 S at 2.88 Å and 2 Ge at 2.95 and 3.13 Å."}, {"method": "r²SCAN+rVV10, roughly, in the small cell", "above_the_lowest_eV": 0.08, "net_spin_μB": 1, "structure": "One Na lies 2.01 Å beyond the sheet's outer plane of atoms, with 1 S at 2.74 Å and 2 Ge at 3.10 Å."}, {"method": "r²SCAN+rVV10, roughly, in the small cell", "above_the_lowest_eV": 0.12, "net_spin_μB": 1, "structure": "One Na lies 1.69 Å beyond the sheet's outer plane of atoms, with 1 S at 2.74 Å and 2 Ge at 2.90 and 2.99 Å. Of the host's atoms, these have drawn apart: Ge–S from 2.41 to 3.02 Å."}], "run_times": ["r²SCAN+rVV10 single point in our DFT code (48 atoms): 17 s on 4 vCPUs (AMD EPYC).", "r²SCAN+rVV10 rough relaxations of the search, up to eight in turn, in our DFT code, 17 runs (49 atoms): 90 to 10,739 s each on 4 vCPUs (AMD EPYC 9755).", "relaxations with a learned potential, and not DFT (49 atoms): 5 s on one shared H100.", "r²SCAN+rVV10 single point in our DFT code, 5 runs (100 to 101 atoms): 32 to 144 s each on 16 vCPUs (AMD EPYC, AMD EPYC 9755, Intel Xeon).", "r²SCAN+rVV10 relaxation in our DFT code, 11 runs (101 atoms): 123 to 346 s each on 16 vCPUs (AMD EPYC 9755).", "HSE06 single point in our DFT code (100 atoms): 12 s on one H200.", "HSE06 relaxation in our DFT code, 11 runs (101 atoms): 14 to 29 s each on one H100.", "HSE06 search for a lower electronic state in our DFT code, 4 runs (101 atoms): 26 to 46 s each on one H100.", "r²SCAN+rVV10 search for a lower electronic state in our DFT code, 5 runs (101 atoms): 169 to 355 s each on 16 vCPUs (AMD EPYC 9755, Intel Xeon 6975P-C).", "screened hybrid single point in our DFT code (100 atoms): 23 s on one H200.", "screened hybrid single point with a search for a lower electronic state in our DFT code, 3 runs (101 atoms): 31 to 72 s each on one H100.", "rev-vdW-DF2 single point in our DFT code (100 atoms): 49 s on 16 vCPUs (Intel Xeon).", "rev-vdW-DF2 relaxation with a search for a lower electronic state in our DFT code, 3 runs (101 atoms): 183 to 464 s each on 16 vCPUs (AMD EPYC 9755).", "r²SCAN+rVV10 spin–orbit single point in our DFT code (100 atoms): 9 s on one H200.", "r²SCAN+rVV10 spin–orbit single point with a search for a lower electronic state in our DFT code, 3 runs (101 atoms): 19 to 25 s each on one H100."]}